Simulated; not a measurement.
{"formula": "MgZn", "space_group": "Pnma", "property": "optical response and colour of a metal", "method": {"name": "r²SCAN", "program": "dft", "known_error": "In our tests on 21 metals, its reflectance near 633 nm missed the measured one by 4 percentage points in the median, but by 19 to 28 in copper, TiN and AuAl₂, and in an earlier test by 38 in VN."}, "notes": ["The spectrum is that of independent particles, without local fields or spin–orbit coupling. The free electrons' damping isn't calculated, but taken as 0.1 eV. The transitions between bands are smeared by 0.1 eV, and their lifetimes, which would smooth peaks and dips, are left out.", "A reflectance is a flat surface's at normal incidence, and the colour is that of its mirror reflection in daylight. They and ε are means over polarisations. The film is free-standing and has that mean ε, and the sunlight is AM1.5G. The sphere is far smaller than the wavelength, and a value for a range is a mean over photon energy.", "The lowest plasmon is taken as the first energy at which ε₁ rises through zero with an ε₂ under 2, or under 5 if that zero is sharp. The strongest peak of energy loss can lie far higher. Over 8 eV ε₁ often grazes zero, so the plasmon can be many eV wide, and another zero could have counted. Its energy hasn't been tested against measurement."], "values": {"unscreened_plasma_energy_of_free_electrons_eV": 6.72, "least_unscreened_plasma_energy_over_polarisations_eV": 6.19, "polarisation_of_plasmon_and_onset": "along a", "lowest_plasmon_eV": 11.67, "interband_onset_eV": null, "reflectance_percent": {"450 nm": 82, "550 nm": 81, "633 nm": 78, "650 nm": 78}, "permittivity_at_633_nm": {"ε1": -28, "ε2": 37}, "interband_ε2": {"0.5 eV": 56, "0.75 eV": 47, "1 eV": 47, "1.25 eV": 44, "1.5 eV": 41, "2 eV": 34, "3 eV": 8.7, "5 eV": 1.4}, "plasmonic_quality_−ε1/ε2_at_633_nm": 0.77, "colour_CIELAB": {"L*": 92, "a*": -1, "b*": -1, "C*": 2}, "sunlight_absorbed_by_an_opaque_piece_percent": 23, "daylight_through_a_10_nm_film_percent": 11, "width_of_hyperbolic_range_eV": 0.0, "absorption_of_a_small_sphere_in_water_um2_per_um3": {"400 to 700 nm": 6.1, "700 to 1350 nm": 2.7}, "mean_interband_ε2_from_800_to_2500_nm": 47}, "structure": {"cell": {"a": 5.758, "b": 4.412, "c": 5.571}, "sites": [["Mg", "4c", 0.1444, 0.25, 0.1317], ["Zn", "4c", 0.0471, 0.25, 0.6305]], "relaxed_in": "r²SCAN", "starting_structure": "a calculated one from the Alexandria database"}, "ground_state": {"method": "r²SCAN", "program": "dft", "energy_above_hull_meV_per_atom": 44, "magnetic_order": "none"}, "notes_on_the_results": {"notes": ["The free electrons' plasma energy is 6.72 eV (7.2 along a, 6.7 along b and 6.2 along c). The plasmon is given for light polarised along a, where the crystal conducts best. With the transitions between bands, the lowest plasmon lies at 11.67 eV, where that polarisation's ε₁ rises through zero and ε₂, with the free electrons' part, is 0.36.", "Up to 8 eV, the mean ε₂ of the transitions between bands has a local peak of 53 at 1.7 eV. For light polarised along a, the ε₂ of the transitions between bands is already over 1 at 0.3 eV, the lowest energy that is looked at, so no onset is given. A clear window, in which it stays under 1 just above the plasmon, is looked for only where the plasmon lies under 5 eV.", "At 633 nm, by axis, ε is −38 + 24i along a, −18 + 40i along b and −29 + 46i along c. Depending on the polarisation, it reflects 85% along a, 72% along b and 77% along c, a contrast of 12 points by the unrounded values.", "The absorption of a small sphere of it in water has no strong, clear peak between 0.5 and 5 eV, but rises to 122 μm² per μm³ by 5 eV. The sphere's plasmon needs ε₁ near −3.5 and a small ε₂.", "From 1.12 eV to 1.68 eV, ε₁ is negative for one polarisation and positive for another. But to count as hyperbolic it has to be larger in size than ε₂ in both, and no such range is 0.05 eV wide. Within that stretch it comes nearest at 1.52 eV, where ε is −35 + 40i along a, −3.8 + 42i along b and 16 + 48i along c.", "The remaining notes are on the crystal's structure and ground state.", "Another structure of this formula, one built by analogy with a form of MgCo, in space group Fd-3m, lies 41 meV per atom below the crystal."]}, "run_times": {"this_property": ["r²SCAN single point with independent-particle optics (8 atoms, 420 k-points, 210-point k-mesh for the optics, 89 bands, k·p interpolation between the k-points): 79 s on 4 vCPUs (Intel Xeon)."]}}